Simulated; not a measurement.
{"material": "amorphous Si₇₁P₂₉ oxide", "family": "silicate glasses and oxynitrides", "design": {"base": "Si", "second": "P", "second_percent": 29, "third": null, "third_percent": 0, "fourth": null, "fourth_percent": 0, "nitrogen": 0}, "nominal_atomic_percent": {"O": 68.2, "P": 9.22, "Si": 22.58}, "method": "One cell of this glass, which learned potentials quenched from the melt and DFT then relaxed. One cell's values scatter about the glass's. Springs kept the hot anions from pairing. So fast a quench leaves more disorder than a real glass has, and the composition may really crystallise or unmix. VASP then calculated the cells in r²SCAN+rVV10 at one k-point, without spin. A cell counts as relaxed if no force is over 0.15 eV/Å. A learned potential proposes how the ions follow a strain or a field, and directions in which it slides are pinned. That can leave one cell's modulus a fifth too high. The moduli are Voigt's averages, an upper bound. Neighbours are counted within 1.32 times the cation's usual distance to its three nearest anions, and their means are over the cations. The mean bond length averages each kind of bond's median. The formation energy is from the elements' crystals and molecules, whose runs had their own cutoff and k-meshes, with no correction. The electrons' responses are plain r²SCAN's. The spectrum is of independent electrons on a finer mesh, with the empty bands raised by HSE06's shift. Tauc's line is fitted where α is 30,000 to 200,000 per cm, and no gap is given where it ends well below the cells' lowest transitions. The index is at 633 nm, from ε∞ in a finite field, with that spectrum's dispersion.", "check_against_measurements": {"summary": "Against measurements on dense films and bulk glasses of oxides and oxynitrides, this method's mean error, and its root-mean-square error in a change, were: density 1% low and 5% (45 cases); Young's modulus 18% low and 21% (29 cases); index 1% high and 3% (34 cases); dielectric constant κ 3% low and 37% (76 cases); Tauc gap 13% low and 23% (31 cases, and 1 with no value). Over amorphous materials of all sorts, they were 1% high and 2% for 50 bond lengths, and 1% high and 13% for 53 coordination numbers. No formation energy or thermal conductivity was compared.", "properties": {"density": {"bar": "met", "least_change_taken_as_resolved": "12%"}, "Young's modulus": {"bar": "missed, with an error in a change of 21% (23% among films), against a bar of 11% and 64% for predicting no change", "least_change_taken_as_resolved": "26%"}, "refractive index": {"bar": "missed, with an error in a change of 4.1% among films, against a bar of 3.5% and 19% for predicting no change", "least_change_taken_as_resolved": "7%"}, "dielectric constant κ": {"bar": "missed, with an error in a change of 37% (45% among films), against a bar of 15% and 90% for predicting no change", "least_change_taken_as_resolved": "57%"}, "Tauc gap": {"bar": "missed, with an error in a change of 23%, against a bar of 9% and 39% for predicting no change", "least_change_taken_as_resolved": "26%"}, "mean bond length": {"bar": "missed, with an error in a change of 2.7% among films, against a bar of 2% and 22% for predicting no change", "least_change_taken_as_resolved": "4%"}, "mean coordination number": {"bar": "missed, with an error in a change of 13% (15% among films), against a bar of 10% and 69% for predicting no change", "least_change_taken_as_resolved": "17%"}}}, "atoms_in_the_cell": {"O": 69, "P": 10, "Si": 22}, "density_g_per_cm3": 2.295, "youngs_modulus_gpa": 60.898, "mean_coordination": 4.031, "mean_bond_length_angstrom": 1.6, "formation_energy_ev_per_atom": -2.716, "bulk_modulus_gpa": 40.771, "shear_modulus_gpa": 24.339, "failures": [], "structure_from_the_learned_potential": {"cubic_cell_side_angstrom": 11.36, "positions_angstrom": {"O": [[1.971, 5.479, 7.815], [8.999, 1.228, 6.599], [0.932, 5.478, 10.15], [5.562, 10.067, 1.677], [2.937, 11.121, 5.922], [10.301, 3.073, 2.279], [1.164, 9.742, 1.564], [1.261, 0.169, 3.364], [8.948, 7.668, 7.123], [7.139, 10.525, 11.016], [2.471, 9.289, 3.529], [4.796, 8.606, 4.422], [5.386, 0.544, 6.294], [3.511, 4.404, 3.927], [3.212, 11.01, 1.82], [8.533, 6.246, 3.645], [7.433, 8.147, 0.806], [6.988, 7.991, 3.116], [1.56, 4.034, 5.78], [10.608, 11.087, 5.25], [0.192, 1.212, 6.884], [5.276, 1.372, 1.776], [5.704, 3.79, 0.848], [0.181, 7.741, 0.128], [1.809, 10.037, 8.014], [10.594, 2.135, 4.806], [9.141, 3.408, 9.929], [8.512, 0.98, 9.593], [7.064, 9.781, 7.106], [1.94, 1.883, 8.554], [1.657, 9.499, 10.357], [0.179, 5.405, 1.14], [4.469, 9.863, 7.651], [10.841, 1.625, 9.24], [6.816, 7.611, 5.71], [9.57, 7.226, 1.734], [8.744, 9.449, 5.21], [1.264, 3.143, 3.496], [9.939, 1.678, 0.148], [2.97, 6.759, 4.215], [10.847, 9.752, 8.953], [2.794, 7.834, 0.744], [6.335, 1.706, 10.789], [7.995, 10.344, 2.189], [2.626, 5.202, 0.593], [5.361, 6.093, 3.977], [10.976, 5.836, 6.839], [4.164, 5.516, 6.143], [8.115, 3.711, 3.953], [10.192, 9.692, 3.229], [8.843, 5.432, 8.395], [11.196, 8.628, 5.271], [8.64, 5.274, 5.868], [5.023, 6.27, 0.33], [7.118, 5.078, 10.386], [10.445, 4.691, 4.247], [6.179, 0.172, 8.747], [7.795, 2.25, 1.508], [7.31, 5.71, 1.542], [4.671, 0.086, 3.902], [1.045, 3.259, 0.044], [3.23, 6.676, 9.825], [9.702, 0.635, 2.523], [0.073, 3.529, 7.833], [10.051, 10.181, 0.727], [9.614, 5.911, 10.832], [1.047, 7.75, 8.697], [3.371, 2.117, 5.051], [2.761, 8.541, 6.106]], "P": [[4.028, 5.657, 4.7], [9.584, 1.954, 10.059], [9.534, 10.512, 2.045], [10.239, 9.618, 4.814], [8.833, 4.926, 4.339], [1.985, 10.491, 2.65], [0.567, 2.081, 8.148], [10.271, 1.112, 5.911], [1.194, 4.698, 0.155], [0.863, 9.295, 9.002]], "Si": [[4.102, 0.686, 5.29], [3.011, 9.89, 6.954], [11.023, 3.264, 3.7], [7.967, 7.078, 2.128], [7.011, 9.663, 1.04], [4.748, 11.308, 2.306], [8.657, 5.023, 9.911], [1.443, 8.685, 0.386], [9.355, 1.968, 1.665], [2.437, 3.35, 4.597], [7.004, 0.442, 10.064], [10.511, 6.606, 0.628], [6.281, 5.243, 0.429], [1.822, 6.385, 9.106], [0.806, 4.759, 6.99], [7.889, 8.621, 6.35], [3.471, 6.517, 0.065], [6.037, 7.567, 4.31], [9.383, 6.103, 7.039], [6.276, 2.297, 0.93], [3.211, 8.328, 4.583], [5.803, 10.767, 7.395]]}}, "structure_relaxed_by_dft": {"cubic_cell_side_angstrom": 11.369, "positions_angstrom": {"O": [[1.982, 5.467, 7.834], [9.002, 1.295, 6.609], [0.929, 5.493, 10.166], [5.559, 10.061, 1.691], [2.949, 11.12, 5.928], [10.319, 3.071, 2.278], [1.165, 9.759, 1.567], [1.247, 0.159, 3.38], [8.969, 7.662, 7.117], [7.15, 10.544, 11.047], [2.476, 9.308, 3.523], [4.792, 8.609, 4.429], [5.397, 0.536, 6.307], [3.529, 4.409, 3.954], [3.208, 11.032, 1.837], [8.54, 6.256, 3.656], [7.434, 8.149, 0.812], [6.995, 7.995, 3.125], [1.574, 4.031, 5.786], [10.531, 11.143, 5.215], [0.174, 1.199, 6.883], [5.306, 1.355, 1.787], [5.707, 3.789, 0.859], [0.166, 7.756, 0.13], [1.851, 10.021, 8.033], [10.618, 2.167, 4.823], [9.14, 3.405, 9.952], [8.512, 0.981, 9.611], [7.094, 9.792, 7.093], [1.921, 1.818, 8.569], [1.646, 9.506, 10.365], [0.181, 5.42, 1.147], [4.493, 9.834, 7.625], [10.819, 1.635, 9.225], [6.825, 7.613, 5.711], [9.573, 7.231, 1.742], [8.766, 9.422, 5.195], [1.274, 3.158, 3.493], [9.956, 1.676, 0.142], [2.966, 6.766, 4.165], [10.877, 9.768, 8.921], [2.784, 7.841, 0.752], [6.336, 1.708, 10.794], [8.0, 10.343, 2.204], [2.615, 5.206, 0.594], [5.361, 6.099, 3.979], [10.99, 5.819, 6.849], [4.14, 5.604, 6.14], [8.142, 3.723, 3.947], [10.194, 9.709, 3.229], [8.856, 5.43, 8.408], [11.246, 8.713, 5.277], [8.661, 5.273, 5.866], [5.019, 6.269, 0.348], [7.124, 5.079, 10.408], [10.461, 4.714, 4.236], [6.18, 0.133, 8.765], [7.811, 2.26, 1.488], [7.311, 5.711, 1.555], [4.675, 0.075, 3.912], [1.018, 3.275, 0.041], [3.23, 6.682, 9.842], [9.701, 0.632, 2.517], [0.102, 3.509, 7.84], [10.044, 10.187, 0.729], [9.621, 5.899, 10.85], [1.054, 7.755, 8.709], [3.376, 2.113, 5.057], [2.748, 8.534, 6.093]], "P": [[4.021, 5.686, 4.693], [9.584, 1.954, 10.069], [9.533, 10.52, 2.045], [10.25, 9.653, 4.807], [8.852, 4.939, 4.34], [1.979, 10.507, 2.654], [0.561, 2.053, 8.154], [10.265, 1.144, 5.914], [1.184, 4.709, 0.157], [0.877, 9.301, 9.0]], "Si": [[4.114, 0.682, 5.299], [3.024, 9.876, 6.946], [11.04, 3.281, 3.698], [7.969, 7.081, 2.134], [7.01, 9.667, 1.05], [4.752, 11.311, 2.314], [8.659, 5.019, 9.923], [1.432, 8.697, 0.39], [9.37, 1.969, 1.657], [2.448, 3.348, 4.6], [7.003, 0.438, 10.076], [10.513, 6.613, 0.631], [6.281, 5.243, 0.439], [1.827, 6.388, 9.115], [0.822, 4.75, 7.001], [7.908, 8.616, 6.349], [3.468, 6.522, 0.075], [6.037, 7.574, 4.315], [9.398, 6.093, 7.049], [6.28, 2.295, 0.929], [3.202, 8.333, 4.567], [5.819, 10.759, 7.395]]}}, "run_times": ["melt and quench on the learned potential PET-MAD-S 1.6 (with VASP's single points, to correct its pressure), 6 runs (97 to 104 atoms): 5,704 to 8,629 s each on 4 vCPUs (AMD EPYC, Intel Xeon).", "r²SCAN+rVV10 relaxation in VASP, 6 runs (97 to 104 atoms): 290 to 1,538 s each on 16 vCPUs (AMD EPYC, Intel Xeon).", "r²SCAN response to a field in VASP, 4 runs (97 to 104 atoms): 677 to 1,994 s each on 16 vCPUs (AMD EPYC, Intel Xeon).", "r²SCAN response to a field in VASP (again, by damped steps, as the Born charges had missed their sum rule), 2 runs (104 atoms): 1,597 to 2,429 s each on 16 vCPUs (AMD EPYC, Intel Xeon).", "r²SCAN+rVV10 force constants in VASP, 4 runs (97 to 104 atoms): 502 to 667 s each on 16 vCPUs (AMD EPYC, Intel Xeon).", "r²SCAN+rVV10 elastic constants in VASP, 6 runs (97 to 104 atoms): 798 to 1,339 s each on 16 vCPUs (AMD EPYC, Intel Xeon).", "HSE06 levels in VASP, 4 runs (97 to 104 atoms): 146 to 221 s each on 16 vCPUs (AMD EPYC, Intel Xeon).", "r²SCAN optical spectrum in VASP, 4 runs (97 to 104 atoms): 386 to 609 s each on 16 vCPUs (AMD EPYC)."]}